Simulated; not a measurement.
{"formula": "Pd2Pt4Sn", "space_group": "P1", "property": "Bader charges", "method": {"name": "r²SCAN, with Bader's analysis of the density", "program": "our DFT code", "known_error": "In our tests on over 100 crystals, our DFT code's and VASP's mean charges of an element differed by 0.01 e in the median, and by about 0.3 e at most, in perchlorates, where our DFT code's match a calculation with all the electrons."}, "notes": ["Sites are numbered by element in the order of the structure's list, and are given only where an element's atoms differ by 0.05 e or more.", "A Bader charge is not an oxidation state: in a salt it's usually smaller, and in an alloy it also counts how the atoms share the space.", "Our own script averages the atoms' charges, and gives any maximum of the density on a bond between two like atoms of a non-metal or metalloid to those atoms.", "Electrons between the atoms, as in an electride, count as an atom's unless the density has a maximum there.", "The values leave out spin–orbit coupling."], "structure": {"cell": {"a": 5.488, "b": 6.663, "c": 7.316, "alpha": 63.34, "beta": 69.04, "gamma": 73.87}, "sites": [["Pd", "1a", 0, 0, 0], ["Pd", "1a", 0.0873, 0.377, 0.0377], ["Pd", "1a", 0.3743, 0.5239, 0.6092], ["Pd", "1a", 0.8576, 0.4266, 0.7198], ["Pt", "1a", 0.147, 0.5689, 0.2923], ["Pt", "1a", 0.2903, 0.1403, 0.5745], ["Pt", "1a", 0.5149, 0.093, 0.8926], ["Pt", "1a", 0.5751, 0.2864, 0.1444], ["Pt", "1a", 0.6667, 0.6573, 0.1856], ["Pt", "1a", 0.7228, 0.8551, 0.4307], ["Pt", "1a", 0.8037, 0.2372, 0.4653], ["Pt", "1a", 0.9415, 0.8115, 0.7482], ["Sn", "1a", 0.2373, 0.9514, 0.3169], ["Sn", "1a", 0.4271, 0.709, 0.863]], "relaxed_in": "r²SCAN", "starting_structure": "a calculated one from the Alexandria database"}, "values": {"mean_charges_e": {"Pd": -0.02, "Pt": -0.28, "Sn": 1.17}, "charges_of_unlike_sites_e": {"Pd1": -0.01, "Pd2": -0.04, "Pd3": -0.05, "Pd4": 0.02, "Pt1": -0.28, "Pt2": -0.28, "Pt3": -0.31, "Pt4": -0.29, "Pt5": -0.24, "Pt6": -0.33, "Pt7": -0.17, "Pt8": -0.37}, "mean_basin_volumes_Å3": {"Pd": 14.7, "Pt": 16.8, "Sn": 13.7}}, "ground_state": {"method": "r²SCAN", "program": "our DFT code", "energy_above_hull_meV_per_atom": 62, "magnetic_order": "none"}, "run_times": {"this_property": ["Our DFT code, r²SCAN single point with Bader charges (14 atoms, 441 k-points): 1.9 min on 16 vCPUs (Intel Xeon)."]}}